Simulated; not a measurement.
{"formula": "BaMo2O2(P2O7)2", "space_group": "P2_1/c", "property": "magnetic ground state among collinear orders", "method": {"name": "r²SCAN+U (U = 2.7 eV on Mo)", "program": "dft", "known_error": "On oxides and halides with a U in our tests, it told rightly whether a magnet has a net moment or is an antiferromagnet in 158 of 184, missed measured ordered moments by 0.3 μB on average, and gave an order to 10 of 11 that really have none. Its competing phases and elements may have used one too. Put on one zero, their energies agreed within 0.13 meV per atom in nine of ten, but about one magnetic run in fifty ended in another state."}, "notes": ["The moments are spins alone, and a site's is that within a sphere whose radius is about 0.4 of its atom's shortest bond. That holds only a third to three quarters of a 4d or 5d ion's spin.", "A label such as O6 counts that element's sites, in the structure's order.", "A real form can lie above another if it is made at high pressure or temperature. DFT can also misrank two forms, as r²SCAN puts rutile above anatase, and hcp Co above bcc.", "The gap in r²SCAN+U may be too narrow, but a U on Mo or W can also open a gap in a crystal that is really a metal.", "A U can give moments to a compound with one d electron that really has none, as it does the metal SrVO₃, and VO₂, whose ions really pair."], "caution": "Some of these results are doubtful; see the notes after them.", "structure": {"cell": {"a": 6.482, "b": 12.419, "c": 9.184, "beta": 123.85}, "sites": [["Ba", "2a", 0, 0, 0], ["Mo", "4e", 0.4601, 0.1895, 0.6601], ["P", "4e", 0.1238, 0.6931, 0.9338], ["P", "4e", 0.3447, 0.5556, 0.2499], ["O", "4e", 0.1547, 0.211, 0.6627], ["O", "4e", 0.1802, 0.5297, 0.3086], ["O", "4e", 0.1824, 0.5863, 0.0459], ["O", "4e", 0.1884, 0.6719, 0.8001], ["O", "4e", 0.2753, 0.7165, 0.5594], ["O", "4e", 0.326, 0.1542, 0.4516], ["O", "4e", 0.4664, 0.1474, 0.1517], ["O", "4e", 0.4938, 0.5387, 0.7419]], "relaxed_in": "r²SCAN+U (U = 2.7 eV on Mo)", "starting_structure": "a measured one from the Crystallography Open Database"}, "values": {"magnetic_order": "antiferromagnetic", "kind_of_order_is_decided_in_this_method": false, "net_moment_μB_per_formula_unit": 0.0, "site_moments_μB": {"Mo": [0.43, -0.43], "O6": [0.1, -0.1]}, "list_of_orders": [{"order": "the ground state's order (spins opposed in none of the Mo–Mo pairs at 4.83 Å, none at 5.67 Å and all at 5.72 Å)", "energy_meV_per_magnetic_atom": -0.6}, {"order": "spins opposed in none of the Mo–Mo pairs at 4.83 Å, all at 5.67 Å and all at 5.72 Å", "energy_meV_per_magnetic_atom": -0.6}, {"order": "spins opposed in all of the Mo–Mo pairs at 4.83 Å, none at 5.67 Å and none at 5.72 Å", "energy_meV_per_magnetic_atom": -0.4}, {"order": "spins opposed in all of the Mo–Mo pairs at 4.83 Å, all at 5.67 Å and none at 5.72 Å", "energy_meV_per_magnetic_atom": -0.4}, {"order": "parallel spins", "energy_meV_per_magnetic_atom": 0}]}, "ground_state": {"method": "r²SCAN+U", "program": "dft", "energy_above_hull_meV_per_atom": 6}, "notes_on_the_results": {"notes": ["By their coarse meshes of k-points, the list's energies can be several meV off.", "The lowest orders that were compared lie within 1 meV per magnetic atom of each other, so in this method the crystal would order only below about 10 K, if at all, unless other pairs of spins couple more strongly.", "The crystal lies 6 meV per atom above another structure of this formula, one from the Materials Project in space group P2_1/c too but with its atoms arranged differently.", "The magnetic order is undecided, since the lowest states are too close to rank with confidence. One of them has a net moment of 1.0 μB per formula unit, and the values are for another. Spins are parallel out to 5.67 Å, and opposed in all of the Mo–Mo pairs at 5.72 Å and in all at 6.37 Å. The spins form alternating (110) layers, 2.1 to 2.9 Å apart.", "This is the lowest state found from 14 collinear starts. The list's distances and energies, per Mo, are from rougher runs with fewer k-points, on the structure relaxed from parallel spins. With the full k-points, and relaxed only where that promised a gain, this state lies 0.6 meV per Mo below parallel spins. Relaxing this order promised next to no gain, so its structure is the one to which the parallel start relaxed. The gap depends on the order: in r²SCAN+U and on the same k-points, another state, with a net moment of 1.0 μB per formula unit, has a gap that is 0.06 eV narrower. In the rougher runs, an opposed order at −0.4 meV per Mo has a gap in r²SCAN+U that is 0.17 eV wider than parallel spins'. The list leaves out further states, from −0.3 up.", "The electrons with a U may settle in several states, and this is the lowest that a search found in this cell."]}}